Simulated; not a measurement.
{"formula": "UCl3·7H2O", "space_group": "P-1", "property": "refractive index and optical absorption", "method": {"name": "r²SCAN+rVV10 by independent particles, moved to HSE06's gap, without excitons, local fields, phonons or spin–orbit coupling", "program": "dft", "known_error": "We have no test on magnets, and in our tests on 54 other crystals with direct gaps over 1.2 eV, it missed the refractive index measured below the gap by 3% on average."}, "notes": ["In a magnet one shift for all transitions is crude, and those within an ion's own shell, which colour many such crystals, are missing. With uranium, spin–orbit coupling could lower the edge by anything from almost nothing to about 1.2 eV, and no value from this spectrum is corrected for that. If p, d or f levels of uranium form a band edge, spin–orbit coupling mixes them, which can brighten a weak or forbidden transition, though not one that parity forbids, and can shrink the spread between polarisations. r²SCAN+rVV10 misplaces the f levels of uranium, so the transitions from or to them are unreliable.", "Spin–orbit coupling, which is left out, splits a partly filled f shell, and may change the gap and this spectrum markedly.", "The onsets share the error of HSE06's gap. We have no test on such magnets, and in our tests on four magnetic dioxides of actinides HSE06 missed the measured gap by 0.3 eV on average.", "The remaining notes are on the crystal's structure and ground state.", "A partly filled 5f shell has several states in r²SCAN, and a calculation can end in one that is up to 0.1 eV per atom above the lowest, with another gap and another ranking of the magnetic orders.", "The ground state's moments on uranium are the spins alone, without the orbital moments that spin–orbit coupling brings. The real moments on uranium, and their order, may be quite different, or they may vanish.", "r²SCAN puts the filled 5f levels of uranium too high and the empty ones too low, so the real gap may be much wider than r²SCAN's, as it was by 1.5 to 2 eV in our tests of three dioxides.", "With spin–orbit coupling a gap in r²SCAN+rVV10 is usually too narrow, so it needn't be nearer the real one than the gap without.", "r²SCAN+rVV10 can choose the wrong magnetic order, or give one to a crystal that really has none."], "caution": "The crystal's structure or ground state is in some doubt; see the notes after the results.", "values": {"refractive_index_at_long_wavelengths": 1.62, "electronic_permittivity": 2.63, "refractive_index_at_589_nm": 1.65, "refractive_index_at_589_nm_by_polarisation": {"at 3° from c": 1.62, "at 37° from a": 1.65, "at 35° from b": 1.67}, "birefringence_at_long_wavelengths": 0.044, "birefringence_at_589_nm": 0.054, "abbe_number": 29, "onset_of_direct_absorption_at_1_per_μm_eV": 2.95, "onset_above_band_gap_eV": 0.16, "onset_of_direct_absorption_at_10_per_μm_eV": 7.56, "direct_absorption_at_589_nm_per_μm": 0, "efficiency_of_an_ideal_solar_cell_0.5_μm_thick_by_direct_absorption_percent": 3.4}, "structure": {"cell": {"a": 7.817, "b": 8.183, "c": 9.137, "alpha": 69.97, "beta": 73.01, "gamma": 80.85}, "sites": [["U", "2i", 0.2179, 0.1822, 0.3245], ["O", "2i", 0.0286, 0.422, 0.172], ["O", "2i", 0.0583, 0.0785, 0.1667], ["O", "2i", 0.22, 0.4566, 0.3878], ["O", "2i", 0.2361, 0.0871, 0.6195], ["O", "2i", 0.3838, 0.3573, 0.0482], ["O", "2i", 0.4514, 0.9928, 0.187], ["O", "2i", 0.4745, 0.7771, 0.665], ["H", "2i", -0.0068, 0.1552, 0.0892], ["H", "2i", 0.0904, 0.5394, 0.774], ["H", "2i", 0.0875, 0.5295, 0.1063], ["H", "2i", 0.1249, 0.0372, 0.6955], ["H", "2i", 0.1192, 0.9832, 0.1233], ["H", "2i", 0.1998, 0.5728, 0.3165], ["H", "2i", 0.2642, 0.4716, 0.4713], ["H", "2i", 0.2646, 0.1755, 0.6573], ["H", "2i", 0.3546, 0.3679, 0.9479], ["H", "2i", 0.3831, 0.8731, 0.6498], ["H", "2i", 0.4331, 0.6789, 0.651], ["H", "2i", 0.4403, 0.9563, 0.8902], ["H", "2i", 0.4808, 0.8681, 0.2288], ["H", "2i", 0.4854, 0.6541, 0.9777], ["Cl", "2i", 0.1528, 0.8171, 0.4854], ["Cl", "2i", 0.2103, 0.774, 0.0449], ["Cl", "2i", 0.3464, 0.385, 0.7107]], "relaxed_in": "r²SCAN+rVV10", "starting_structure": "a calculated one from the Materials Project"}, "ground_state": {"method": "r²SCAN+rVV10", "program": "dft", "energy_above_hull_meV_per_atom": 0, "magnetic_order": "ferromagnetic", "kind_of_order_is_decided_in_this_method": false}, "notes_on_the_results": {"notes": ["Every transition is moved up by 1.33 eV, which makes the least direct gap 2.80 eV, as in HSE06. That is also its band gap, to within 0.02 eV.", "The transition across r²SCAN+rVV10's least direct gap, at Γ, is forbidden or nearly so: its Kane energy 2|p|²/m is under 0.01 eV. No transition at that point up to 3.0 eV higher has a mean Kane energy of 1 eV.", "Some polarisation reaches 1 per μm at 2.94 eV, and each has done so by 3.20 eV. But they don't all reach it at once until 4.75 eV.", "Up to 10 eV, the mean ε₂, smoothed by 0.1 eV, has peaks of 0.25 at 3.2 eV and 0.46 at 5.0 eV.", "Sunlight (AM1.5G) offers 3.2 mA/cm² above the band gap of 2.79 eV, of which a film 500 nm thick on a mirror, with no reflection at its front, absorbs 1.5. With only the radiative loss of a perfect absorber with that gap, a film's efficiency would be 3.4%.", "The remaining notes are on the crystal's structure and ground state.", "The magnetic order is undecided, since the lowest states are too close to rank with confidence."]}, "run_times": {"this_property": ["HSE06 single point with band energies, 2 runs (50 atoms, 18 k-points, bands at 9 k-points, spin-polarised): 11 to 15 min each on 32 vCPUs.", "PBEsol+U single point, 2 runs (50 atoms, 8 k-points, spin-polarised): 20 s to 2.4 min each on 4 vCPUs (AMD EPYC).", "PBEsol+U search for the lowest filling of the orbitals (50 atoms, 8 k-points, spin-polarised, light settings): 5.1 min on 4 vCPUs (Intel Xeon).", "r²SCAN+rVV10 single point with independent-particle optics, 2 runs (50 atoms, 96 k-points, spin-polarised): 4.8 min (1 k-point for the optics, 85 empty bands) and 23 min (149 empty bands, k·p interpolation between the k-points) on 16 vCPUs (AMD EPYC).", "Together these used 22 vCPU-hours."]}}